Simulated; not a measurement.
{"formula": "SrPdNpSe3", "space_group": "P2_1/m", "property": "Bader charges", "method": {"name": "r²SCAN+rVV10, with Bader's analysis of the density", "program": "our DFT code", "known_error": "In our tests on over 100 crystals, our DFT code's and VASP's mean charges of an element differed by 0.01 e in the median, and by about 0.3 e at most, in perchlorates, where our DFT code's match a calculation with all the electrons."}, "notes": ["Sites are numbered by element in the order of the structure's list, and are given only where an element's atoms differ by 0.05 e or more.", "A Bader charge is not an oxidation state: in a salt it's usually smaller, and in an alloy it also counts how the atoms share the space.", "Our own script averages the atoms' charges, and gives any maximum of the density on a bond between two like atoms of a non-metal or metalloid to those atoms.", "Electrons between the atoms, as in an electride, count as an atom's unless the density has a maximum there.", "The values leave out spin–orbit coupling.", "The remaining notes are on the crystal's structure and ground state.", "A partly filled 5f shell has several states in r²SCAN, and a calculation can end in one that is up to 0.1 eV per atom above the lowest, with another gap and another ranking of the magnetic orders. In our tests, r²SCAN's volumes for metals with moments on uranium, plutonium or americium ran from 6% too small to 15% too large.", "The ground state's moments on neptunium are the spins alone, without the orbital moments that spin–orbit coupling brings. The real moments on neptunium, and their order, may be quite different, and in many such metals they vanish.", "DFT can miss strong correlation in the 5f bands of neptunium, so the real states at the Fermi level may be quite different.", "r²SCAN+rVV10 can give a metal moments that are too large, or that the real one lacks, and can choose the wrong order."], "caution": "The crystal's structure or ground state is in some doubt; see the notes after the results.", "structure": {"cell": {"a": 8.496, "b": 4.141, "c": 9.16, "beta": 105.83}, "sites": [["Sr", "2e", 0.193, 0.25, 0.2343], ["Pd", "2e", 0.1016, 0.25, 0.5549], ["Np", "2e", 0.6838, 0.25, 0.1739], ["Se", "2e", 0.0952, 0.25, 0.8634], ["Se", "2e", 0.5633, 0.25, 0.8414], ["Se", "2e", 0.7502, 0.25, 0.489]], "relaxed_in": "r²SCAN+rVV10", "starting_structure": "a calculated one from the Alexandria database"}, "values": {"mean_charges_e": {"Sr": 1.51, "Pd": -0.12, "Np": 1.8, "Se": -1.06}, "charges_of_unlike_sites_e": {"Se1": -1.2, "Se2": -1.23, "Se3": -0.75}, "mean_basin_volumes_Å3": {"Sr": 19.2, "Pd": 19.4, "Np": 20.6, "Se": 31.9}}, "ground_state": {"method": "r²SCAN+rVV10", "program": "our DFT code", "energy_above_hull_meV_per_atom": 42, "magnetic_order": "ferromagnetic", "kind_of_order_is_decided_in_this_method": false}, "notes_on_the_results": {"notes": ["The remaining notes are on the crystal's structure and ground state.", "The magnetic order is undecided, since an order that lay near or below parallel spins in rougher runs has no final run on this structure.", "A distortion to a lower symmetry strains the crystal by up to 0.3% and shifts atoms by up to 0.01 Å, which is averaged out in the structure that is given."]}, "run_times": {"this_property": ["Our DFT code, r²SCAN+rVV10 single point with Bader charges, with its SCF unconverged (24 atoms, 150 k-points, spin-polarised): 12 min on 16 vCPUs (AMD EPYC).", "Our DFT code, r²SCAN+rVV10 single point with Bader charges (24 atoms, 150 k-points, spin-polarised): 26 min on 32 vCPUs (Intel Xeon).", "Together these used 17 vCPU-hours."]}}